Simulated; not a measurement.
{"formula": "Pt3Al", "space_group": "I4/mcm", "property": "shifts of the vibrations at Γ with pressure", "method": {"name": "harmonic modes at Γ, from force constants by perturbation theory in r²SCAN, in cells with 2% less and more volume, with the shape and atoms relaxed", "program": "The DFT code, with our own scripts for the modes and their slopes", "known_error": "In our only test on a metal, Sb, the slope was nearly twice the measured one, while in 14 insulators without moments, half of 62 measured slopes, all under 10 cm⁻¹ per GPa, were met within 0.4."}, "notes": ["A Grüneisen parameter is −d ln ν/d ln V, and a slope is that times the frequency over the bulk modulus, both at zero pressure and 0 K.", "In our tests, two codes' Grüneisen parameters differed by up to 0.15 for lines above 170 cm⁻¹, and mostly by up to 0.4 for those from 90 to 150, and none under 90 was compared. For a line near 90 cm⁻¹ that pressure softens fast, they were −5.9 and −4.4.", "The k-points can move a metal's low modes far: in our tests a denser mesh raised one by half in one metal, and made a large imaginary one real in another.", "Wavevectors q are in the reciprocal axes of the conventional cell.", "The values leave out spin–orbit coupling."], "caution": "Some of these results are doubtful; see the notes after them.", "values": {"highest_mode_slope_cm-1_per_GPa": 1.8, "highest_mode_gruneisen_parameter": 1.4, "least_gruneisen_parameter_of_modes_from_50_cm-1": -0.1, "modes": [{"frequency_cm-1": 55, "symmetry": "A1g", "allowed_in": "Raman", "gruneisen_parameter": -0.1, "slope_cm-1_per_GPa": 0.0, "kinetic_energy_and_motion": "Pt 100%"}, {"frequency_cm-1": 57, "symmetry": "Eg", "allowed_in": "Raman", "gruneisen_parameter": 1.6, "slope_cm-1_per_GPa": 0.4, "kinetic_energy_and_motion": "Pt 99%"}, {"frequency_cm-1": 108, "symmetry": "B1g", "allowed_in": "Raman", "gruneisen_parameter": 2.4, "slope_cm-1_per_GPa": 1.1, "kinetic_energy_and_motion": "Pt 100%"}, {"frequency_cm-1": 110, "symmetry": "A2g", "allowed_in": "neither Raman nor infrared", "gruneisen_parameter": 2.6, "slope_cm-1_per_GPa": 1.2, "kinetic_energy_and_motion": "Pt 100%"}, {"frequency_cm-1": 117, "symmetry": "Eu", "allowed_in": "infrared", "gruneisen_parameter": 2.8, "slope_cm-1_per_GPa": 1.4, "kinetic_energy_and_motion": "Pt 99%"}, {"frequency_cm-1": 119, "symmetry": "Eg", "allowed_in": "Raman", "gruneisen_parameter": 2.6, "slope_cm-1_per_GPa": 1.3, "kinetic_energy_and_motion": "Pt 75%, Al 25%"}, {"frequency_cm-1": 126, "symmetry": "B1u", "allowed_in": "neither Raman nor infrared", "gruneisen_parameter": 2.1, "slope_cm-1_per_GPa": 1.1, "kinetic_energy_and_motion": "Pt 100%"}, {"frequency_cm-1": 141, "symmetry": "B2g", "allowed_in": "Raman", "gruneisen_parameter": 2.5, "slope_cm-1_per_GPa": 1.4, "kinetic_energy_and_motion": "Pt 88%"}, {"frequency_cm-1": 166, "symmetry": "Eu", "allowed_in": "infrared", "gruneisen_parameter": 2.7, "slope_cm-1_per_GPa": 1.9, "kinetic_energy_and_motion": "Pt 75%, Al 25%"}, {"frequency_cm-1": 171, "symmetry": "A2u", "allowed_in": "infrared", "gruneisen_parameter": 2.59, "slope_cm-1_per_GPa": 1.9, "kinetic_energy_and_motion": "Pt 92%"}, {"frequency_cm-1": 213, "symmetry": "A2g", "allowed_in": "neither Raman nor infrared", "gruneisen_parameter": 2.67, "slope_cm-1_per_GPa": 2.4, "kinetic_energy_and_motion": "Pt 100%"}, {"frequency_cm-1": 227, "symmetry": "Eu", "allowed_in": "infrared", "gruneisen_parameter": 2.73, "slope_cm-1_per_GPa": 2.6, "kinetic_energy_and_motion": "Al 70%, Pt 30%"}, {"frequency_cm-1": 238, "symmetry": "Eg", "allowed_in": "Raman", "gruneisen_parameter": 2.7, "slope_cm-1_per_GPa": 2.7, "kinetic_energy_and_motion": "Al 73%, Pt 27%"}, {"frequency_cm-1": 294, "symmetry": "A2u", "allowed_in": "infrared", "gruneisen_parameter": 1.51, "slope_cm-1_per_GPa": 1.9, "kinetic_energy_and_motion": "Al 88%"}, {"frequency_cm-1": 308, "symmetry": "B2g", "allowed_in": "Raman", "gruneisen_parameter": 1.4, "slope_cm-1_per_GPa": 1.8, "kinetic_energy_and_motion": "Al 88%"}], "bulk_modulus_GPa": 239, "percent_change_of_axes_for_1_percent_of_volume": {"a": 0.33, "c": 0.33}}, "structure": {"cell": {"a": 5.469, "c": 7.894}, "sites": [["Pt", "4a", 0, 0, 0.25], ["Pt", "8h", 0.2089, 0.7089, 0], ["Al", "4b", 0, 0.5, 0.25]], "relaxed_in": "r²SCAN", "starting_structure": "a calculated one from the Materials Project"}, "ground_state": {"method": "r²SCAN", "program": "dft", "energy_above_hull_meV_per_atom": 0, "magnetic_order": "none"}, "notes_on_the_results": {"notes": ["If it's really a metal, free electrons largely hide the infrared lines.", "Its harmonic spectrum, by frozen waves, has a mode of 38i cm⁻¹ at the zone-boundary point q = (0, 0, 1), so the crystal may distort at 0 K, and all of this is for the undistorted structure."]}, "run_times": {"this_property": ["r²SCAN relaxation in a fixed cell, 5 runs (8 atoms, 9×9×9 k-mesh): from 7 s (2 steps) to 10 s (1 step) on 16 vCPUs (AMD EPYC), summing to 43 s.", "r²SCAN DFPT Γ-point phonons with their ground state, 3 runs (8 atoms, 9×9×9 k-mesh): 5.5 to 6.8 min each on 16 vCPUs (AMD EPYC), summing to 19 min.", "Together these used 5.1 vCPU-hours."]}}